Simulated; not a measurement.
{"formula": "Sc4CoSb", "space_group": "C2/c", "property": "orbital make-up of the electronic states", "method": {"name": "r²SCAN, with Löwdin's projections of the states", "program": "our DFT code", "known_error": "In our tests on 61 crystals, our DFT code and VASP agreed within 0.05 eV on a centre and 1 point on a share nine times in ten, but another choice of orbitals often changes a share by 10 to 60% of itself, and typically moves a centre by 0.1 eV, or by 0.3 for an early metal's d and 0.7 for a metal's p."}, "notes": ["Our DFT code projects the states on free atoms' orbitals, made orthogonal by Löwdin's method, and our own script averages over energy, so counts and shares are approximate.", "The values leave out spin–orbit coupling.", "The remaining notes are on the crystal's structure and ground state.", "r²SCAN puts the magnetic metals Cr, Fe and Co too low in energy beside many of their compounds, so one that has been made can seem unstable, most of all where that element is among its competing phases."], "caution": "The crystal's structure or ground state is in some doubt; see the notes after the results.", "structure": {"cell": {"a": 8.268, "b": 12.362, "c": 5.571, "beta": 113.39}, "sites": [["Sc", "8f", 0.1082, 0.1657, 0.0672], ["Sc", "8f", 0.2241, 0.4285, 0.3501], ["Co", "4e", 0, 0.0003, 0.25], ["Sb", "4e", 0, 0.6286, 0.25]], "relaxed_in": "r²SCAN", "starting_structure": "a calculated one from the Alexandria database"}, "values": {"filled_shells": null, "shares_at_the_fermi_level_percent": null}, "ground_state": {"method": "r²SCAN", "program": "our DFT code", "energy_above_hull_meV_per_atom": 54, "magnetic_order": "ferromagnetic", "kind_of_order_is_decided_in_this_method": false}, "notes_on_the_results": {"notes": ["A run for this analysis departs from the ground state's: a moment differs by 0.15 μB. So one of the two isn't converged, or they are in different states. For that reason its figures, which follow, don't count as the crystal's values. Filled states per atom, of the shells that this analysis covers, with their centre, and in brackets their mean energies around the 10% and the 90% mark: Sc 3d, 1.9 electrons at −1.54 eV (−3.71 to −0.24); Co 3d, 7.9 electrons at −2.00 eV (−2.60 to −1.27); Sb 5s, 1.6 electrons at −10.10 eV (−10.46 to −7.90); Sb 5p, 4.1 electrons at −3.38 eV (−4.62 to −1.59). Energies are from the Fermi level, and states are counted down to −12 eV, or −17 for Sc 3d, Sb 5s and Sb 5p. A shell may have gaps between its marks, and a little weight in a distant band can pull either one far out. The d shell of Sc is wide enough to take in part of its neighbours' states, so its count can be too high.", "A run for this analysis departs from the ground state's: a moment differs by 0.15 μB. So one of the two isn't converged, or they are in different states. For that reason its figures, which follow, don't count as the crystal's values. States at the Fermi level, per eV and per atom of each element: Sc 3d 0.569, Co 3d 0.170, Sb 5s 0.009 and Sb 5p 0.062. So the states there are 73% Sc 3d, 5% Co 3d, 2% Sb 5p and 19% in other orbitals. The d shell of Sc is wide enough to take in part of its neighbours' states, so its share can be too high. All the states, of both spins, per eV and atom: 0.519 at the Fermi level. Below it they average 0.798 over 0.3 eV and 0.779 over 1.5 eV, and above it 0.785 and 1.190. Within 1.5 eV of the Fermi level, and averaged over about 0.1 eV, that density is highest (1.54) at +0.90 eV. It is lowest (0.52) at the Fermi level.", "The remaining notes are on the crystal's structure and ground state.", "The magnetic order is undecided, since the lowest states are too close to rank with confidence. DFT often gives a metal weak moments that the real one lacks, so this one's may not be real."]}, "run_times": {"this_property": ["Our DFT code, r²SCAN single point with density of states, 2 runs (12 atoms, 1,300-point k-mesh for the density of states, spin-polarised): 3.0 min (252 k-points) and 6.5 min (891 k-points) on 16 vCPUs (AMD EPYC)."]}}